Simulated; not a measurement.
{"formula": "Mn2(CO3)3", "space_group": "P1", "property": "relaxed structure and formation energy", "method": {"name": "r²SCAN+U (U = 1.7 eV on Mn)", "program": "dft", "known_error": "On oxides and halides with a U in our tests, it missed measured formation enthalpies by 0.03 eV per atom and volumes by 1% on average. Its competing phases and elements may have used any of our builds. Put on one zero, their energies agreed within 0.13 meV per atom in nine of ten, but about one magnetic run in fifty ended in another state."}, "notes": ["DFT took every step of the relaxation. No distortion of lower symmetry was looked for, except any that an order of spins or orbitals brings, so the crystal may be unstable against one.", "The hull is built from a list of measured and predicted phases of these elements, in the same method. Most of those were relaxed by a learned potential and then loosely by DFT, which in a few left the potential's cell as it was.", "The energies of the metals with a U, and of O₂, F₂ and Cl₂, each have a shift that is fitted to measured formation enthalpies.", "A label such as Mn1 counts that element's sites, in the structure's order.", "The formation energy is relative to Mn's fitted energy, graphite and O₂'s fitted energy.", "In our tests on oxides, the gap in r²SCAN with a U missed measured ones by 0.5 eV on average, and was about as often too wide as too narrow.", "r²SCAN+U can choose the wrong magnetic order, or give one to a crystal that really has none.", "With a U, an order of the d orbitals can distort a crystal far more than it really does."], "caution": "Some of these results are doubtful; see the notes after them.", "values": {"formation_energy_eV_per_atom": -1.613, "energy_above_hull_meV_per_atom": 70, "band_gap_eV": 0.88, "gap_is_direct": false, "least_direct_gap_eV": 0.95, "density_g_per_cm3": 2.66, "volume_Å3_per_atom": 12.92, "magnetic_order": "ferrimagnetic", "kind_of_order_is_decided_in_this_method": false, "net_moment_μB_per_formula_unit": 4.0, "dimensions_of_bonding": 3, "is_polar": true, "nearest_neighbours_Å": {"C–O": 1.25, "Mn–O": 1.89}, "neighbours": {"Mn1 and Mn4": "6 O (4 at 1.89 to 1.97 and 2 at 2.31 to 2.54 Å)", "Mn2 and Mn3": "6 O (5 at 1.89 to 2.12 and 1 at 2.36 to 2.58 Å)", "C1, C2, C3, C4, C5 and C6": "3 O at 1.25 to 1.32 Å", "O1, O4, O5, O6, O7, O9, O10, O11, O12, O13, O14 and O15": "1 C at 1.25 to 1.29 Å and 1 Mn at 1.89 to 2.09 Å (C–O–Mn 90 to 144°)", "O2, O3, O8, O17 and O18": "1 C at 1.27 to 1.32 Å and 2 Mn (1 at 1.92 to 2.05 and 1 at 2.31 to 2.58 Å)", "O16": "1 C at 1.28 Å and 2 Mn at 2.12 and 2.36 Å"}, "shortest_distances_of_other_pairs_Å": {"Mn–C": 2.36, "Mn–Mn": 3.68}, "lowest_mixture_of_other_formulas": [{"formula": "CO2", "space_group": "Pa-3", "share_of_atoms": 0.429, "formation_energy_eV_per_atom": -1.463, "structure_is_from": "the Materials Project"}, {"formula": "MnCO3", "space_group": "R-3c", "share_of_atoms": 0.357, "formation_energy_eV_per_atom": -1.855, "structure_is_from": "the Materials Project"}, {"formula": "MnO2", "space_group": "P4_2/mnm", "share_of_atoms": 0.214, "formation_energy_eV_per_atom": -1.836, "structure_is_from": "the Materials Project"}], "energy_above_that_mixture_meV_per_atom": 70}, "structure": {"cell": {"a": 7.534, "b": 7.553, "c": 7.564, "alpha": 107.56, "beta": 105.67, "gamma": 106.67}, "sites": [["Mn", "1a", 0, 0, 0], ["Mn", "1a", 0.0684, 0.396, 0.5444], ["Mn", "1a", 0.5449, 0.3415, 0.163], ["Mn", "1a", 0.6816, 0.8798, 0.4801], ["C", "1a", 0.1334, 0.2578, 0.7953], ["C", "1a", 0.298, 0.4582, 0.3884], ["C", "1a", 0.3885, 0.9768, 0.2215], ["C", "1a", 0.6379, 0.076, 0.8639], ["C", "1a", 0.7498, 0.7156, 0.1154], ["C", "1a", 0.8982, 0.6379, 0.5894], ["O", "1a", 0.0173, 0.6058, 0.7199], ["O", "1a", 0.1676, 0.1951, 0.9367], ["O", "1a", 0.1759, 0.2732, 0.3383], ["O", "1a", 0.209, 0.9147, 0.1002], ["O", "1a", 0.2595, 0.5928, 0.5041], ["O", "1a", 0.2725, 0.3939, 0.7926], ["O", "1a", 0.4396, 0.8521, 0.2831], ["O", "1a", 0.446, 0.5093, 0.3385], ["O", "1a", 0.5116, 0.1347, 0.9195], ["O", "1a", 0.5232, 0.158, 0.2868], ["O", "1a", 0.579, 0.969, 0.6769], ["O", "1a", 0.6395, 0.5311, 0.058], ["O", "1a", 0.8028, 0.8563, 0.2901], ["O", "1a", 0.8116, 0.7626, 0.9878], ["O", "1a", 0.813, 0.1263, 0.9959], ["O", "1a", 0.8307, 0.5146, 0.4055], ["O", "1a", 0.858, 0.7957, 0.6506], ["O", "1a", 0.9553, 0.1873, 0.6486]], "relaxed_in": "r²SCAN+U (U = 1.7 eV on Mn)", "before_relaxation": {"source": "a calculated one from the Materials Project", "space_group": "R3", "cell": {"a": 12.263, "c": 8.326}, "sites": [["Mn", "3a", 0, 0, 0], ["Mn", "9b", 0.0569, 0.5934, 0.9325], ["C", "9b", 0.0022, 0.8028, 0.9109], ["C", "9b", 0.1926, 0.0545, 0.4062], ["O", "9b", 0.0427, 0.6714, 0.5084], ["O", "9b", 0.0591, 0.2315, 0.4012], ["O", "9b", 0.0802, 0.8641, 0.028], ["O", "9b", 0.1547, 0.0862, 0.864], ["O", "9b", 0.1699, 0.1033, 0.2805], ["O", "9b", 0.2169, 0.4344, 0.2064]]}}, "notes_on_the_results": {"notes": ["The lowest orders lie so close that the rougher and the final runs rank them differently, so the kind of order isn't decided.", "The crystal's relaxation began in space group R3 with 28 atoms in the primitive cell, and didn't keep that symmetry.", "Through their 6 O, Mn1, Mn3 and Mn4 each share corners with 3 Mn (Mn–O–Mn 109 to 131°) and 6 C. Through its 6 O, Mn2 shares edges with 3 C, and corners with 3 Mn (Mn–O–Mn 128 to 131°). Through their 3 O, C1, C2 and C6 each share an edge with 1 Mn, and corners with 3 Mn. Through their 3 O, C3 to C5 each share corners with 3 Mn.", "No other structure of this formula was found to lie lower.", "Occupations of the d shells' natural orbitals, out of 1 for each spin, with U = 1.7 eV on Mn: Mn2, majority 1.00 × 2, 0.99, 0.98, 0.52 and minority 0.23, 0.15, 0.06, 0.05, 0.04; Mn1, majority 0.99 × 3, 0.98, 0.48 and minority 0.23, 0.10, 0.09, 0.05 × 2; Mn4, majority 0.99 × 3, 0.98, 0.48 and minority 0.23, 0.10, 0.08, 0.06, 0.05; Mn3, majority 0.99 × 4, 0.46 and minority 0.23, 0.11, 0.08, 0.06, 0.05.", "The electrons with a U may settle in several states, and this is the lowest that a search found in this cell. The orbitals with a U have less symmetry than the starting structure, and the atoms were free to follow.", "The band gap is indirect, from the zone-boundary point k = (0.5, −0.5, 0) to a point near k = (−0.43, 0.43, 0.38). Both edges of the gap belong to the majority spin. The least direct gap within one spin lies at a point near k = (−0.39, 0.44, 0.21). Here k is in the reciprocal axes of the conventional cell."]}, "run_times": {"relaxation_and_ground_state": ["The learned potential PET-OMat, first guess at the structure, which DFT may not use (28 atoms): 10 s on 4 vCPUs (Intel Xeon).", "r²SCAN+U single point, 12 runs (28 atoms, 3×3×3 k-mesh, spin-polarised): 31 s to 3.1 min each on 4 vCPUs (Intel Xeon), summing to 20 min.", "r²SCAN+U single point, 108 runs (spin-polarised): from 13 s (56 atoms, 8 k-points, light settings) to 4.5 min (56 atoms, 96 k-points) on 16 vCPUs, summing to 81 min.", "r²SCAN+U search for the lowest filling of the orbitals, 5 runs (28 atoms, spin-polarised, light settings): from 57 s (8 k-points) to 6.0 min (2×2×2 k-mesh) on 4 vCPUs (Intel Xeon), summing to 13 min.", "r²SCAN+U search for the lowest filling of the orbitals (56 atoms, 4 k-points, spin-polarised, light settings): 31 s on 16 vCPUs (Intel Xeon).", "r²SCAN+U relaxation, 11 runs (spin-polarised): from 72 s (56 atoms, 32 k-points, 6 steps) to 8.3 min (28 atoms, 4×4×4 k-mesh, 13 steps) on 16 vCPUs, summing to 33 min.", "r²SCAN+U relaxation, 2 runs (28 atoms, spin-polarised): 3.6 min (54 k-points, 12 steps) and 4.2 min (5×5×5 k-mesh, 6 steps) on 16 vCPUs (Intel Xeon).", "r²SCAN+U single point, 12 runs (spin-polarised): from 22 s to 2.2 min (both of those: 56 atoms, 32 k-points, light settings) on 16 vCPUs, summing to 16 min.", "r²SCAN+U single point with band energies, 3 runs (28 atoms, 128 k-points, spin-polarised): from 1.8 min (bands at 15 k-points) to 2.7 min (bands at 229 k-points) on 16 vCPUs (Intel Xeon), summing to 7.1 min.", "Together these used 41 vCPU-hours."]}}